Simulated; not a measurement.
{"formula": "RaSi4O9", "space_group": "P-6c2", "property": "relaxed structure and formation energy", "method": {"name": "r²SCAN", "program": "dft", "known_error": "On oxides and halides in our tests, it missed measured formation enthalpies by 0.07 eV per atom and volumes by 1% on average."}, "notes": ["A learned potential took the relaxation's first steps, and DFT finished it. No distortion of lower symmetry was looked for, except any that an order of spins or orbitals brings, so the crystal may be unstable against one.", "The values with spin–orbit coupling rest on a further run, with no atom moved. All the others leave it out.", "The hull is built from a list of measured and predicted phases of these elements, in the same method. Most of those were relaxed by a learned potential and then loosely by DFT, which in a few left the potential's cell as it was.", "A label such as Si1 counts that element's sites, in the structure's order.", "The formation energy is relative to bcc Ra, diamond Si and O₂ molecules.", "Our list of phases has no other structure of this formula, so none was compared.", "Nearly all the compounds of Ra from which the hull is built are copies of like elements' compounds, so a missing competing phase is likelier than usual.", "Radium has no stable isotope, so this crystal is radioactive.", "The gap in r²SCAN is typically 20 to 30% too narrow, by our tests."], "values": {"formation_energy_eV_per_atom": -3.082, "energy_above_hull_meV_per_atom": 10, "cohesive_energy_eV_per_atom": 6.35, "band_gap_eV": 4.95, "gap_is_direct": false, "least_direct_gap_eV": 5.1, "density_g_per_cm3": 4.57, "volume_Å3_per_atom": 12.51, "magnetic_order": "none", "formation_energy_with_spin_orbit_eV_per_atom": -3.082, "band_gap_with_spin_orbit_eV": 4.96, "least_direct_gap_with_spin_orbit_eV": 5.11, "dimensions_of_bonding": 3, "is_polar": false, "nearest_neighbours_Å": {"Si–O": 1.6, "Ra–O": 2.82}, "neighbours": {"Ra": "12 O (6 at 2.82 and 6 at 3.30 Å)", "Si1": "6 O at 1.78 Å [SiO₆ octahedron]", "Si2": "4 O (2 at 1.60, 1 at 1.64 and 1 at 1.66 Å) [SiO₄ tetrahedron, angles 104 to 114°]", "O1": "2 Si at 1.64 and 1.66 Å (133° apart) and 2 Ra at 3.30 Å", "O2": "2 Si at 1.60 and 1.78 Å (138° apart) and 1 Ra at 2.82 Å"}, "shortest_distances_of_other_pairs_Å": {"Si–Si": 3.03, "Ra–Si": 3.73}, "lowest_mixture_of_other_formulas": [{"formula": "RaSi2O5", "space_group": "Pnma", "share_of_atoms": 0.571, "formation_energy_eV_per_atom": -3.146, "structure_is_by_analogy": true}, {"formula": "SiO2", "space_group": "P3_221", "share_of_atoms": 0.429, "formation_energy_eV_per_atom": -3.021, "structure_is_from": "the Materials Project"}], "energy_above_that_mixture_meV_per_atom": 10}, "structure": {"cell": {"a": 6.57, "c": 9.372}, "sites": [["Ra", "2a", 0, 0, 0], ["Si", "2c", "1/3", "2/3", 0], ["Si", "6k", 0.4577, 0.0333, 0.25], ["O", "6k", 0.4045, 0.255, 0.25], ["O", "12l", 0.1104, 0.4439, 0.1076]], "relaxed_in": "r²SCAN", "before_relaxation": {"source": "a guess, made by putting other elements into another crystal's structure, with its cell estimated from like compounds, by learned potentials and a fit to DFT's volumes", "space_group": "P-6c2", "cell": {"a": 6.593, "c": 9.42}, "sites": [["Ra", "2a", 0, 0, 0], ["Si", "2c", "1/3", "2/3", 0], ["Si", "6k", 0.458, 0.0331, 0.25], ["O", "6k", 0.406, 0.2555, 0.25], ["O", "12l", 0.1102, 0.445, 0.1078]]}}, "notes_on_the_results": {"notes": ["Through its 12 O, Ra shares faces with 2 Ra, edges with 9 Si, and corners with 6 Si. Through its 6 O, Si1 shares edges with 3 Ra, and corners with 6 Si (Si–O–Si 138°). Through its 4 O, Si2 shares edges with 2 Ra, and corners with 2 Ra and 4 Si (Si–O–Si 133 to 138°).", "The relaxed crystal is itself among the listed phases, one built by analogy with a form of BaSi₄O₉.", "No moments survive from a start with parallel spins.", "The band gap is indirect, from K to Γ. The least direct gap lies at Γ."]}, "run_times": {"relaxation_and_ground_state": ["The learned potential PET-MAD, first guess at the structure, which DFT may not use (28 atoms): 8 s on 4 vCPUs (AMD EPYC).", "r²SCAN single point, 3 runs (28 atoms): from 21 s (3×3×3 k-mesh) to 86 s (48 k-points, spin-polarised) on 4 vCPUs (Intel Xeon), summing to 2.9 min.", "r²SCAN relaxation (28 atoms, 48 k-points, 5 steps): 26 s on 16 vCPUs (Intel Xeon).", "r²SCAN single point with band energies, 2 runs (28 atoms, 48 k-points): 12 s (bands at 19 k-points) and 29 s (bands at 49 k-points) on 16 vCPUs (Intel Xeon).", "r²SCAN+SOC single point with band energies (28 atoms, 3×3×3 k-mesh, bands at 10 k-points): 54 s on 16 vCPUs (AMD EPYC).", "Together these used 44 vCPU-minutes."]}}